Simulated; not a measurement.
{"material": "amorphous Zr₀.₆La₀.₄O₁.₁N₀.₄₇ on GaN", "family": "amorphous insulators on GaN and silicon carbide", "design": {"channel": "GaN", "host": "Zr", "guest": "La", "share": 0.4, "nitrogen": 0.3}, "what": "one cell of amorphous Zr₀.₆La₀.₄O₁.₁N₀.₄₇", "formula": "La15Zr23N17O43", "method": "Quenched from the melt with the learned potential PET-MAD, which also gave the vibrations, and relaxed with its cell in r²SCAN (our DFT code). The gap with vibrations is from one snapshot, so its difference from the gap at rest is noisy. A gap is at Γ. It passes over one filled level for every 20 anions, and up to as many empty ones that are spread over fewer than ten atoms. The optical permittivity is from r²SCAN in VASP.", "check_against_measurements": {"summary": "Barriers for holes were compared with 18 photoemission values from three groups, mostly of simple oxides on GaN. A change of insulator within one group's values was 0.63 eV off, against 1.03 eV for predicting no change, but among the metal oxides alone it was hardly better than predicting no change. Barriers for electrons failed the same check (1.6 eV off, no better than no change), and oxynitrides, the interface's own dipole and the other properties are unchecked.", "properties": {"barrier for holes": {"bar": "missed, with an error in a change of 0.63 eV, where 0.5 was allowed and predicting no change gives 1.03", "least_change_taken_as_resolved": "0.65 eV"}}, "failed": {"barrier for electrons": "an error in a change of 1.63 eV, against a bar of 0.50 and 1.60 for predicting no change"}}, "known_limit": "Against 12 measured cases on GaN and SiC, ten of this method's conduction edges were within about 0.8 eV, as often high as low. MgO's was about 3 eV too low, and that of an oxide of Al and Ti 1.5 eV too high. So a change in the barrier for electrons between insulators was no better than predicting none.", "caveats": ["By our own rule, a cell is partly crystallised if its cations' strongest Bragg peak is over half a perfect crystal's. Glassy ones have 0.15 to 0.4 of it, and some lie between.", "The hybrid's gaps of these glasses can miss those of real films by about 2 eV either way. Silica's is 9.9 eV against a measured 8.9 (Afanas'ev and Stesmans, 2000), and MgO's barriers on GaN are 2.3 eV for holes and 0.1 for electrons, against a measured 1.2 and 2.8 (Supardan and colleagues, 2019)."], "quench_ps": 14.1, "partly_crystallised": false, "density_g_cm3": 5.822, "optical_permittivity_zz": 5.354, "gap_ev": {"r2scan": 3.009, "hse06": 3.815, "dielectric_dependent_pbe0": 4.07, "dielectric_dependent_pbe0_with_vibrations": 3.924}, "cations": {"La": {"anions_around": 6.667, "median_bond_angstrom": 2.528}, "Zr": {"anions_around": 5.87, "median_bond_angstrom": 2.137}}, "largest_force_left_ev_angstrom": 0.053, "structure_from_learned_potential": {"lattice_angstrom": [[11.338, 0.0, 0.0], [0.0, 11.338, 0.0], [0.0, 0.0, 11.338]], "sites_fractional": [["O", 0.637, 0.6488, 0.1459], ["Zr", 0.9389, 0.721, 0.8458], ["N", 0.4264, 0.5306, 0.3165], ["O", 0.2107, 0.4393, 0.9555], ["Zr", 0.4828, 0.3662, 0.2822], ["Zr", 0.0287, 0.1617, 0.2043], ["N", 0.0986, 0.8404, 0.8437], ["Zr", 0.0206, 0.4247, 0.3617], ["O", 0.7863, 0.388, 0.7339], ["O", 0.9182, 0.1159, 0.3471], ["La", 0.8314, 0.1512, 0.9583], ["O", 0.5927, 0.5197, 0.6766], ["O", 0.5924, 0.9744, 0.6111], ["O", 0.1955, 0.4579, 0.3852], ["N", 0.9615, 0.6008, 0.6896], ["La", 0.2224, 0.9069, 0.2793], ["La", 0.7021, 0.825, 0.0455], ["Zr", 0.5684, 0.2005, 0.059], ["N", 0.7675, 0.6716, 0.5396], ["Zr", 0.2928, 0.1755, 0.1299], ["O", 0.0141, 0.6001, 0.4301], ["O", 0.6313, 0.0945, 0.3906], ["Zr", 0.9795, 0.6866, 0.1273], ["La", 0.2708, 0.3287, 0.5402], ["N", 0.1654, 0.0245, 0.6209], ["O", 0.122, 0.2464, 0.0692], ["O", 0.5176, 0.7465, 0.6444], ["O", 0.3413, 0.6867, 0.8127], ["N", 0.8872, 0.7616, 0.2631], ["Zr", 0.5287, 0.6626, 0.8096], ["Zr", 0.9462, 0.7242, 0.5586], ["N", 0.3922, 0.2364, 0.9738], ["La", 0.4946, 0.571, 0.5097], ["N", 0.5727, 0.7389, 0.3847], ["N", 0.3636, 0.6103, 0.0904], ["N", 0.4154, 0.1882, 0.6741], ["O", 0.8619, 0.5422, 0.1372], ["O", 0.4481, 0.2794, 0.4377], ["O", 0.9474, 0.0241, 0.1246], ["Zr", 0.0242, 0.9808, 0.7275], ["Zr", 0.0598, 0.9272, 0.0002], ["La", 0.3294, 0.8086, 0.9819], ["La", 0.181, 0.5508, 0.7799], ["N", 0.1758, 0.1205, 0.2923], ["O", 0.6366, 0.0411, 0.0019], ["N", 0.4613, 0.1448, 0.2022], ["Zr", 0.4859, 0.6862, 0.2243], ["O", 0.7619, 0.0473, 0.7823], ["Zr", 0.7721, 0.5589, 0.6929], ["Zr", 0.2661, 0.5387, 0.2203], ["N", 0.298, 0.5373, 0.591], ["O", 0.6993, 0.9373, 0.2261], ["O", 0.5085, 0.493, 0.8896], ["O", 0.9651, 0.3314, 0.2208], ["O", 0.0208, 0.5893, 0.9488], ["O", 0.0271, 0.0749, 0.8799], ["O", 0.3452, 0.965, 0.8243], ["Zr", 0.8632, 0.9303, 0.3088], ["La", 0.5788, 0.3249, 0.7431], ["O", 0.7304, 0.2289, 0.1422], ["O", 0.0753, 0.2802, 0.4728], ["O", 0.0412, 0.9239, 0.3944], ["La", 0.9561, 0.3216, 0.6476], ["O", 0.1309, 0.7998, 0.1195], ["O", 0.7922, 0.919, 0.4789], ["Zr", 0.5317, 0.994, 0.2793], ["O", 0.3149, 0.3644, 0.1781], ["La", 0.7632, 0.6009, 0.324], ["Zr", 0.3894, 0.4291, 0.0043], ["O", 0.4317, 0.859, 0.1856], ["Zr", 0.6467, 0.8102, 0.527], ["O", 0.4175, 0.9911, 0.4224], ["O", 0.1562, 0.3386, 0.7176], ["O", 0.1373, 0.7547, 0.5783], ["Zr", 0.5013, 0.1224, 0.5249], ["N", 0.7471, 0.6482, 0.8474], ["La", 0.7255, 0.4699, 0.0049], ["N", 0.5364, 0.806, 0.9139], ["Zr", 0.044, 0.4155, 0.0441], ["O", 0.0857, 0.5315, 0.188], ["O", 0.2261, 0.0132, 0.0663], ["O", 0.6629, 0.273, 0.916], ["O", 0.9084, 0.8449, 0.692], ["N", 0.9107, 0.8105, 0.0046], ["Zr", 0.766, 0.0584, 0.6083], ["La", 0.2993, 0.8598, 0.6599], ["Zr", 0.0674, 0.087, 0.4739], ["La", 0.7584, 0.2531, 0.3458], ["O", 0.2632, 0.7008, 0.3299], ["La", 0.5512, 0.9929, 0.8206], ["O", 0.6686, 0.2055, 0.5863], ["O", 0.5438, 0.386, 0.1078], ["O", 0.6402, 0.4233, 0.3464], ["O", 0.9075, 0.3499, 0.9614], ["La", 0.259, 0.1648, 0.8181], ["O", 0.8736, 0.404, 0.4563], ["Zr", 0.1929, 0.6228, 0.4727], ["N", 0.9386, 0.1111, 0.6073]]}, "structure_after_r2scan": {"lattice_angstrom": [[11.535, 0.119, 0.142], [0.119, 10.979, 0.175], [0.142, 0.175, 11.51]], "sites_fractional": [["O", 0.6366, 0.6467, 0.1438], ["Zr", 0.9366, 0.7249, 0.8411], ["N", 0.4235, 0.5238, 0.3143], ["O", 0.2179, 0.4414, 0.9474], ["Zr", 0.4849, 0.3544, 0.2829], ["Zr", 0.0329, 0.1592, 0.199], ["N", 0.0956, 0.8371, 0.8414], ["Zr", 0.0231, 0.4299, 0.3589], ["O", 0.7916, 0.389, 0.7336], ["O", 0.9216, 0.1053, 0.3399], ["La", 0.8304, 0.1495, 0.9613], ["O", 0.6002, 0.5234, 0.6751], ["O", 0.602, 0.9706, 0.6266], ["O", 0.1956, 0.4549, 0.3865], ["N", 0.9588, 0.6123, 0.6908], ["La", 0.2155, 0.8941, 0.2616], ["La", 0.6956, 0.8219, 0.0309], ["Zr", 0.5698, 0.1983, 0.0652], ["N", 0.7707, 0.6847, 0.5383], ["Zr", 0.2973, 0.1765, 0.1264], ["O", 0.0216, 0.6026, 0.4448], ["O", 0.6178, 0.1194, 0.3722], ["Zr", 0.9727, 0.6879, 0.1264], ["La", 0.2654, 0.312, 0.5436], ["N", 0.1717, 0.0357, 0.6107], ["O", 0.1269, 0.249, 0.0672], ["O", 0.5071, 0.743, 0.6322], ["O", 0.3435, 0.6873, 0.8083], ["N", 0.8951, 0.7582, 0.2705], ["Zr", 0.5248, 0.6631, 0.8001], ["Zr", 0.9449, 0.7472, 0.5441], ["N", 0.3958, 0.2306, 0.9774], ["La", 0.4925, 0.5511, 0.5067], ["N", 0.5725, 0.7244, 0.3811], ["N", 0.3629, 0.6112, 0.0919], ["N", 0.4297, 0.1858, 0.6803], ["O", 0.8628, 0.5422, 0.1364], ["O", 0.4449, 0.2856, 0.4475], ["O", 0.9467, 0.0259, 0.1214], ["Zr", 0.0394, 0.9833, 0.7234], ["Zr", 0.0579, 0.9274, 0.9933], ["La", 0.3292, 0.8099, 0.9741], ["La", 0.1797, 0.5591, 0.7735], ["N", 0.1678, 0.1046, 0.2967], ["O", 0.6298, 0.0354, 0.0076], ["N", 0.4543, 0.1428, 0.2057], ["Zr", 0.4867, 0.6815, 0.2252], ["O", 0.7556, 0.0527, 0.797], ["Zr", 0.779, 0.5694, 0.6939], ["Zr", 0.2649, 0.5383, 0.2253], ["N", 0.2991, 0.5241, 0.5903], ["O", 0.6934, 0.929, 0.2304], ["O", 0.5093, 0.4937, 0.8872], ["O", 0.9685, 0.33, 0.2241], ["O", 0.0192, 0.5876, 0.9472], ["O", 0.0323, 0.0811, 0.8716], ["O", 0.3374, 0.9711, 0.8215], ["Zr", 0.8522, 0.9313, 0.3041], ["La", 0.592, 0.325, 0.7452], ["O", 0.7258, 0.2305, 0.1437], ["O", 0.0675, 0.2805, 0.4688], ["O", 0.0214, 0.9009, 0.4292], ["La", 0.9583, 0.322, 0.6459], ["O", 0.1263, 0.7942, 0.1112], ["O", 0.7798, 0.9265, 0.4717], ["Zr", 0.5306, 0.9899, 0.2882], ["O", 0.3142, 0.3626, 0.1766], ["La", 0.7595, 0.6003, 0.3286], ["Zr", 0.3877, 0.438, 0.0048], ["O", 0.4255, 0.8613, 0.1946], ["Zr", 0.6352, 0.8114, 0.5197], ["O", 0.4487, 0.9733, 0.4494], ["O", 0.1493, 0.3363, 0.7182], ["O", 0.1513, 0.7552, 0.5885], ["Zr", 0.5208, 0.127, 0.5324], ["N", 0.748, 0.6548, 0.8478], ["La", 0.7233, 0.4691, 0.0113], ["N", 0.5307, 0.8085, 0.9054], ["Zr", 0.0415, 0.42, 0.0428], ["O", 0.0868, 0.5313, 0.1885], ["O", 0.2212, 0.0132, 0.0619], ["O", 0.6626, 0.2747, 0.9213], ["O", 0.905, 0.8648, 0.6873], ["N", 0.9069, 0.8161, 0.0018], ["Zr", 0.7795, 0.0391, 0.6273], ["La", 0.315, 0.872, 0.6473], ["Zr", 0.0646, 0.0791, 0.4675], ["La", 0.7685, 0.2554, 0.347], ["O", 0.2632, 0.6997, 0.3344], ["La", 0.5407, 0.0116, 0.8241], ["O", 0.6819, 0.1957, 0.5822], ["O", 0.5389, 0.3869, 0.1074], ["O", 0.6351, 0.4186, 0.3435], ["O", 0.9082, 0.3468, 0.9714], ["La", 0.2546, 0.1752, 0.8314], ["O", 0.8681, 0.4187, 0.4404], ["Zr", 0.1944, 0.622, 0.48], ["N", 0.9398, 0.1105, 0.6072]]}, "run_times": ["r²SCAN and HSE06 on the channel's crystal in our DFT code (4 atoms): 11 s on 16 vCPUs (Intel Xeon).", "melt, quench and vibrations of the glass with PET-MAD, 6 runs (98 atoms): 1,452 to 1,570 s each on 4 vCPUs (AMD EPYC).", "r²SCAN relaxation of the glass in our DFT code, 6 runs (98 atoms): 128 to 1,403 s each on 16 vCPUs (AMD EPYC, Intel Xeon).", "levels of the glass in our DFT code, once with HSE06 and twice with dielectric-dependent PBE0, 6 runs (98 atoms): 231 to 624 s each on 16 vCPUs (AMD EPYC, Intel Xeon).", "melt and quench of the insulator on the channel with PET-MAD, 10 runs (278 atoms): 641 to 1,676 s each on 16 vCPUs (AMD EPYC, Intel Xeon).", "r²SCAN relaxation of the stack in our DFT code, 10 runs (368 atoms): 458 to 799 s each on 16 vCPUs (AMD EPYC, Intel Xeon)."]}